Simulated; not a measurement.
{"formula": "Y2Rh2CuSi3", "space_group": "Amm2", "property": "optical response and colour of a metal", "method": {"name": "r²SCAN", "program": "dft", "known_error": "In our tests on 21 metals, its reflectance near 633 nm missed the measured one by 4 percentage points in the median, but by 19 to 28 in copper, TiN and AuAl₂, and in an earlier test by 38 in VN."}, "notes": ["The spectrum is that of independent particles, without local fields or spin–orbit coupling. The free electrons' damping isn't calculated, but taken as 0.1 eV. The transitions between bands are smeared by 0.1 eV, and their lifetimes, which would smooth peaks and dips, are left out.", "A reflectance is a flat surface's at normal incidence, and the colour is that of its mirror reflection in daylight. They and ε are means over polarisations. The film is free-standing and has that mean ε, and the sunlight is AM1.5G. The sphere is far smaller than the wavelength, and a value for a range is a mean over photon energy.", "The lowest plasmon is taken as the first energy at which ε₁ rises through zero with an ε₂ under 2, or under 5 if that zero is sharp. The strongest peak of energy loss can lie far higher. Over 8 eV ε₁ often grazes zero, so the plasmon can be many eV wide, and another zero could have counted. Its energy hasn't been tested against measurement."], "values": {"unscreened_plasma_energy_of_free_electrons_eV": 3.91, "least_unscreened_plasma_energy_over_polarisations_eV": 3.35, "polarisation_of_plasmon_and_onset": "along c", "lowest_plasmon_eV": 16.96, "interband_onset_eV": null, "reflectance_percent": {"450 nm": 37, "550 nm": 47, "633 nm": 54, "650 nm": 54}, "permittivity_at_633_nm": {"ε1": -2.7, "ε2": 15}, "interband_ε2": {"0.5 eV": 41, "0.75 eV": 38, "1 eV": 25, "1.25 eV": 22, "1.5 eV": 20, "2 eV": 14, "3 eV": 9.6, "5 eV": 8.7}, "plasmonic_quality_−ε1/ε2_at_633_nm": 0.18, "colour_CIELAB": {"L*": 75, "a*": 1, "b*": 11, "C*": 11}, "sunlight_absorbed_by_an_opaque_piece_percent": 45, "daylight_through_a_10_nm_film_percent": 36, "width_of_hyperbolic_range_eV": 0.0, "absorption_of_a_small_sphere_in_water_um2_per_um3": {"400 to 700 nm": 21, "700 to 1350 nm": 6.1}, "mean_interband_ε2_from_800_to_2500_nm": 28}, "structure": {"cell": {"a": 4.041, "b": 4.026, "c": 16.835}, "sites": [["Y", "2a", 0, 0, 0], ["Y", "2b", 0.5, 0, 0.2058], ["Rh", "2a", 0, 0, 0.3529], ["Rh", "2b", 0.5, 0, 0.8522], ["Cu", "2a", 0, 0, 0.6365], ["Si", "2a", 0, 0, 0.7755], ["Si", "2b", 0.5, 0, 0.4284], ["Si", "2b", 0.5, 0, 0.5709]], "relaxed_in": "r²SCAN", "starting_structure": "a guess, made by putting other elements into another crystal's structure, and relaxing or resizing it with learned potentials"}, "ground_state": {"method": "r²SCAN", "program": "dft", "energy_above_hull_meV_per_atom": 0, "magnetic_order": "none"}, "notes_on_the_results": {"notes": ["The free electrons' plasma energy is 3.91 eV (4.0 along a, 3.3 along b and 4.3 along c). The plasmon is given for light polarised along c, where the crystal conducts best. That polarisation's ε₁ first rises through zero at 2.63 eV, but with an ε₂ of 5.9 that is too damped to count as a plasmon. The lowest zero that is sharp, or has little loss, is the plasmon at 16.96 eV.", "For light polarised along c, the ε₂ of the transitions between bands is already over 1 at 0.3 eV, the lowest energy that is looked at, so no onset is given. A clear window, in which it stays under 1 just above the plasmon, is looked for only where the plasmon lies under 5 eV.", "At 633 nm, by axis, ε is −1.8 + 14i along a, 1.5 + 16i along b and −7.7 + 14i along c. Depending on the polarisation, it reflects 51% along a, 48% along b and 61% along c, a contrast of 13 points.", "The absorption of a small sphere of it in water has no strong, clear peak between 0.5 and 5 eV, but rises to 46 μm² per μm³ by 5 eV. The sphere's plasmon needs ε₁ near −3.5 and a small ε₂.", "From 0.57 eV to 2.68 eV, ε₁ is negative for one polarisation and positive for another, and that is the widest of several such stretches. But to count as hyperbolic it has to be larger in size than ε₂ in both, and no such range is 0.05 eV wide. Within that stretch it comes nearest at 0.69 eV, where ε is −3.8 + 29i along a, 12 + 27i along b and −59 + 75i along c."]}, "run_times": {"this_property": ["r²SCAN single point with independent-particle optics (8 atoms, 540 k-points, 61 empty bands, k·p interpolation between the k-points): 26 min on 4 vCPUs (AMD EPYC)."]}}